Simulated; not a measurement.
{"formula": "La(SeH)2Cl", "space_group": "P2_1/m", "property": "effective masses", "method": {"name": "r²SCAN without spin–orbit coupling or phonons, as the bare bands' conductivity masses, averaged over each edge's carriers at 300 K", "program": "The DFT code and BoltzTraP2 26.3.1", "known_error": "In our tests against HSE06 with spin–orbit coupling, r²SCAN's mean masses were 8% off for the electrons of 12 semiconductors and 13% off for the holes of nine, which were mostly too light."}, "notes": ["A carrier's mass is the harmonic mean over directions.", "The distance to the next band is the least at one k-point, among the states within 0.1 eV of the edge.", "A density-of-states mass gives the effective density of states at 300 K, and can lie under the conductivity mass where a band isn't parabolic.", "The remaining notes are on the crystal's structure and ground state.", "The gap in r²SCAN is typically 20 to 30% too narrow, by our tests."], "values": {"electron_mass_mₑ": 1.4, "electron_masses_by_direction_mₑ": {"at 3° from the normal to the bc plane": 1.1, "across that direction": 1.6}, "electron_density_of_states_mass_mₑ": 1.2, "effective_density_of_conduction_states_at_300_K_per_cm3": 3.4e+19, "conduction_bottom_at": "Γ", "distance_to_the_next_conduction_band_eV": 0.17, "hole_mass_mₑ": 0.91, "hole_masses_by_direction_mₑ": {"along b": 0.49, "at 16° from the normal to the ab plane": 1.1, "at 16° from a": 2.7}, "hole_density_of_states_mass_mₑ": 1.0, "effective_density_of_valence_states_at_300_K_per_cm3": 2.6e+19, "valence_top_at": "Γ", "distance_to_the_next_valence_band_eV": 0.39}, "structure": {"cell": {"a": 7.954, "b": 4.524, "c": 8.013, "beta": 115.88}, "sites": [["La", "2e", 0.1592, 0.25, 0.3387], ["H", "2e", 0.2754, 0.25, 0.8877], ["H", "2e", 0.592, 0.25, 0.8718], ["Se", "2e", 0.1058, 0.25, 0.9169], ["Se", "2e", 0.5766, 0.25, 0.683], ["Cl", "2e", 0.8203, 0.25, 0.4086]], "relaxed_in": "r²SCAN", "starting_structure": "a calculated one, made by putting other elements into a structure from the Materials Project or the Crystallography Open Database and relaxing it with the learned potential PET-OMat"}, "ground_state": {"method": "r²SCAN", "program": "dft", "energy_above_hull_meV_per_atom": 12, "magnetic_order": "none"}, "run_times": {"this_property": ["r²SCAN single point with band energies, 5 runs (12 atoms, 45 k-points): from 4 s (bands at 63 k-points) to 22 s (bands at 264 k-points) on 16 vCPUs, summing to 67 s.", "BoltzTraP2, band interpolation and Boltzmann transport (12 atoms, 14 bands, 561 irreducible k-points): 9 s on 4 vCPUs (Intel Xeon).", "Together these used 18 vCPU-minutes."]}}